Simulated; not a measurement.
{"molecule": "HfMeCl", "what": "How chloro(methyl)hafnium ionises, takes up an electron and breaks into ions, in the gas", "formula": "CH3ClHf", "ligands": {"Me": "methyl"}, "about": "Each species is calculated as one molecule in vacuum, in its lowest form found. Molecules are chosen to fill series, and some have never been made.", "series": ["The ions of MMeCl, in the gas", "The ions of HfClX, in the gas", "The ions of HfMeX, in the gas", "The ions of HfMe₂₋ₙClₙ, in the gas", "The ions of HfMeClₙ, in the gas", "Ions by the loss of Me from MMeCl, in the gas", "Ions by the loss of X from HfClX, in the gas", "Ions by the loss of Me from HfMeX, in the gas", "Ions by the loss of Me from HfMeClₙ, in the gas", "Ions by the loss of Cl from MMeCl, in the gas", "Ions by the loss of Cl from HfClX, in the gas", "Ions by the loss of X from HfMeX, in the gas", "Ions by the loss of Cl from HfMeClₙ, in the gas"], "method": {"program": "PySCF 2.15.1, with density fitting. Our own code converges most of its orbitals, by direct minimisation, moves the atoms, and does some of its sums in a faster order.", "structures": "Relaxed in ωB97X-D3(BJ) and def2-TZVP (def2-SVP on C and H past 12 atoms), with core potentials beyond Kr, and with diffuse s and p functions for an anion. Differences of its forces gave the harmonic vibrations. Hirshfeld's charges and spins rest on spherical, spin-restricted Hartree–Fock atoms in their ground configurations, with fractional fillings.", "search": "A neutral's shapes, conformers and spins were searched with the learned potential OrbMol-v2, and then with DFT. Each ion was relaxed in its likely spins, first in def2-SVP, from the neutral's structure, from forms that the potential proposed and, with up to 8 atoms, from stretched and bent ones. It's the lowest form that any start reached, even if its bonds changed. Other isomers weren't searched for, and may lie lower.", "energies": "Differences of single points on those structures, with all electrons and scalar relativity (X2C), in x2c-TZVPPall with diffuse s, p and d functions (on H, x2c-TZVPall with a diffuse s). Each electronic state is the lowest found in ωB97X-D3(BJ), and the other methods start from it. Open shells are unrestricted, and so is a singlet where that was found to lower it. The main method is ωB97M-V, whose VV10 term is added after convergence, and B2GP-PLYP is a double hybrid. Each species has the spin that is lowest in ωB97M-V, unless all three other functionals put another lower. PBE0, and r²SCAN more so, tend to spread a hole or an extra electron too widely, which makes such ions too stable. An anion counts only if it holds its electron, in ωB97M-V and at its own structure, since the energy of one that doesn't depends on the basis.", "CCSD(T)": "On BHandHLYP's determinant of the same state, in x2c-QZVPPall with diffuse s to f functions (on H, x2c-TZVPPall with diffuse s and p). The empty orbitals are cut to the natural ones with fillings over about 10⁻⁴, and MP2 adds the rest. The valence is correlated, with the outer core of groups 1 to 12 and the filled d shell of groups 13 and 14. It isn't extrapolated to a complete basis.", "shared_terms": "Every method's value includes the same spin–orbit shift, from two-component X2C with Boettger's screening, in a split-valence basis, with 30% exact and 70% non-collinear Slater exchange, whose spin part is scaled where a transition metal's spin would otherwise change. In tests that scaling itself lowered a state by up to 0.14 eV (2% of an ionisation energy), and which states had it isn't recorded. The shift can also miss much of a degenerate level's lowering, which matters most in small radicals of heavy metals. Adiabatic values and thresholds are for 0 K, with the same unscaled zero-point energies. Vertical ones have none. An affinity is positive where the anion lies below the neutral.", "neutrals_whose_search_was_refined_in_PBE0-D3(BJ)_in_dft": ["HfCl", "CH3", "HfMe"]}, "checks_against_measurements": ["On 24 measured vertical ionisation energies of transition metals' compounds (d⁰ and d¹⁰ halides and oxides, metallocenes and two carbonyls), ωB97M-V is off by a mean of 0.22 eV (2.3%), which passes the limit of 5% that was set beforehand, as do its trends. It had no case like this one, so this counts as unchecked.", "On 23 measured adiabatic ionisation energies of transition metals' compounds (small oxides, carbonyls, Cp compounds and three monofluorides), ωB97M-V is off by a mean of 0.22 eV (2.9%), which passes the limit of 5% that was set beforehand, as do its trends. It had no case like this one, so this counts as unchecked.", "On 36 measured adiabatic electron affinities of transition metals' compounds (mostly oxides and carbonyls, with only two halides), ωB97M-V is off by a mean of 0.20 eV (9.8%), which passes the limit of 12% that was set beforehand, as do its trends. It had no case like this one, so this counts as unchecked.", "On 14 measured vertical detachment energies (two thirds of them of metal halides' closed-shell anions), ωB97M-V is off by a mean of 0.13 eV (2.7%), but that is too few to judge. It gave no value for 1 more. Its mean signed error is -2.0%, and its largest is 0.22 eV. Its differences between related molecules are 17% off, and 5 of the 5 that are clearly not zero have the right sign. The other methods' mean errors are PBE0-D3(BJ) 11.1% on 14, r²SCAN-D4 15.0% on 14, B2GP-PLYP-D3(BJ) 5.4% on 14, CCSD(T) 1.2% on 14.", "On 16 measured thresholds of dissociative ionisation (of halomethanes, three hydrides and three carbonyls), ωB97M-V is off by a mean of 0.25 eV (2.1%), which passes the limit of 3% that was set beforehand, as do its trends. It had no case like this one, so this counts as unchecked.", "Vertical affinities and the other thresholds have no check of their own."], "check_of_the_search": "120 of these molecules, of up to 25 atoms, were drawn at random and calculated again from other starts, with twice the search. Of 63 main-group ones, 59 kept their ionisation energies and adiabatic affinity within 0.05 eV (about 0.5% of an ionisation energy), and in 1 a value changed by over 0.2 eV or only one search found the ion. Of 57 with a transition metal, 54 kept their ionisation energies and adiabatic affinity within 0.05 eV (about 0.5% of an ionisation energy), and in none a value changed by over 0.2 eV or only one search found the ion.", "check_in_a_second_code": "Psi4 1.11 repeated ωB97M-V's single points for 56 small molecules drawn at random, from its own first guess and with no search for the electronic state. Of 99 adiabatic ionisation energies and affinities, 88 agree within 0.02 eV (about 0.2% of an ionisation energy, or 1% of an affinity), and 9 differ by over 0.1 eV. In 8 of those Psi4's total energies are the higher, as they would be if it stopped in a higher state. The median difference is 0.3 meV. ", "doubts": ["Some of these results are doubtful; see the notes after them."], "ionisation": {"vertical_ionisation_energy": {"eV": {"ωB97M-V": 7.33, "PBE0-D3(BJ)": 7.18, "r²SCAN-D4": 7.18, "B2GP-PLYP-D3(BJ)": 7.21, "CCSD(T)": 7.34}, "agreement": "They agree on its sign, and span 0.16 eV (2% of ωB97M-V's).", "of_which_eV": {"spin–orbit": 0.07}}, "adiabatic_ionisation_energy": {"eV": {"ωB97M-V": 6.99, "PBE0-D3(BJ)": 6.79, "r²SCAN-D4": 6.74, "B2GP-PLYP-D3(BJ)": 6.86, "CCSD(T)": 7.03}, "agreement": "They agree on its sign, and span 0.29 eV (4% of ωB97M-V's).", "of_which_eV": {"zero-point": 0.02, "spin–orbit": 0.04}}, "the_ion's_relaxation_from_the_neutral's_structure_in_ωB97M-V_eV": -0.34, "the_orbital_that_is_emptied_in_ωB97M-V": {"percent_on": {"Hf 6s": 54, "Hf 5d": 37, "beyond the free atoms' filled and partly filled shells": 6}, "rms_radius_Å": 1.8, "without_that_electron_it_is_a": "doublet"}}, "attachment": {"vertical_electron_affinity": {"eV": {"ωB97M-V": 0.65, "PBE0-D3(BJ)": 0.73, "r²SCAN-D4": 0.75, "B2GP-PLYP-D3(BJ)": 0.7, "CCSD(T)": 0.75}, "agreement": "They agree on its sign, and span 0.10 eV (15% of ωB97M-V's).", "of_which_eV": {"spin–orbit": 0.03}}, "adiabatic_electron_affinity": {"eV": {"ωB97M-V": 0.8, "PBE0-D3(BJ)": 0.8, "r²SCAN-D4": 0.8, "B2GP-PLYP-D3(BJ)": 0.84, "CCSD(T)": 0.89}, "agreement": "They agree on its sign, and span 0.09 eV (11% of ωB97M-V's).", "of_which_eV": {"zero-point": 0.03, "spin–orbit": 0.03}}, "anion's_vertical_detachment_energy": {"eV": {"ωB97M-V": 0.94, "PBE0-D3(BJ)": 0.99, "r²SCAN-D4": 0.99, "B2GP-PLYP-D3(BJ)": 1.04, "CCSD(T)": 1.05}, "agreement": "They agree on its sign, and span 0.11 eV (12% of ωB97M-V's).", "of_which_eV": {"spin–orbit": 0.04}}, "the_ion's_relaxation_from_the_neutral's_structure_in_ωB97M-V_eV": -0.12, "the_extra_electron's_orbital_in_the_relaxed_anion_in_ωB97M-V": {"percent_on": {"Hf 5d": 90, "beyond the free atoms' filled and partly filled shells": 6}, "rms_radius_Å": 1.6, "note": "One of the two states is a broken-symmetry singlet, which can make this orbital too local.", "without_that_electron_it_is_a": "singlet"}}, "breaking": {"a_threshold_is": "The least energy that an electron has to bring, for two parts at rest in their lowest forms. An ion can appear later than that, since no barrier or rate of breaking is calculated, and attachment happens only at the molecule's resonances, which aren't calculated either. A negative threshold means that the step gives out energy. To break a bond into neutrals or an ion pair, an electron usually has to excite the molecule first, which can take several eV more than the energy given. Only the breaks that are listed were calculated, and another, such as one within a ligand or the loss of H2 or HX, may need less.", "breaks": [{"parts": [{"species": "HfCl", "name": "hafnium monochloride", "spins": {"HfCl": "doublet", "HfCl⁺": "singlet", "HfCl⁻": "triplet"}, "in_ωB97M-V_eV": {"adiabatic ionisation energy": 6.98, "adiabatic electron affinity": 0.33}}, {"species": "CH3", "name": "methyl radical", "spins": {"CH3": "doublet", "CH3⁺": "singlet", "CH3⁻": "singlet"}, "in_ωB97M-V_eV": {"adiabatic ionisation energy": 9.74, "adiabatic electron affinity": 0.05}}], "thresholds": [{"bond dissociation energy at 0 K": "HfMeCl → HfCl + CH3", "eV": {"ωB97M-V": 3.07, "PBE0-D3(BJ)": 3.12, "r²SCAN-D4": 3.09, "B2GP-PLYP-D3(BJ)": 3.06, "CCSD(T)": 2.99}, "agreement": "They agree on its sign, and span 0.13 eV (4% of ωB97M-V's).", "of_which_eV": {"zero-point": -0.09, "spin–orbit": -0.13}}, {"dissociative ionisation": "e⁻ + HfMeCl → HfCl⁺ + CH3 + 2 e⁻", "eV": {"ωB97M-V": 10.06, "PBE0-D3(BJ)": 10.03, "r²SCAN-D4": 9.92, "B2GP-PLYP-D3(BJ)": 10.03, "CCSD(T)": 10.06}, "agreement": "They agree on its sign, and span 0.14 eV (1% of ωB97M-V's).", "of_which_eV": {"zero-point": -0.08, "spin–orbit": -0.02}, "dissociation_energy_of_HfMeCl⁺_into_these_in_ωB97M-V_eV": 3.07}, {"dissociative ionisation": "e⁻ + HfMeCl → HfCl + CH3⁺ + 2 e⁻", "eV": {"ωB97M-V": 12.81, "PBE0-D3(BJ)": 13.11, "r²SCAN-D4": 13.25, "B2GP-PLYP-D3(BJ)": 12.84, "CCSD(T)": 12.8}, "agreement": "They agree on its sign, and span 0.45 eV (4% of ωB97M-V's).", "of_which_eV": {"zero-point": -0.05, "spin–orbit": -0.13}, "dissociation_energy_of_HfMeCl⁺_into_these_in_ωB97M-V_eV": 5.82}, {"dissociative attachment": "e⁻ + HfMeCl → HfCl⁻ + CH3", "eV": {"ωB97M-V": 2.75, "PBE0-D3(BJ)": 2.61, "r²SCAN-D4": 2.5, "B2GP-PLYP-D3(BJ)": 2.7, "CCSD(T)": 2.61}, "agreement": "They agree on its sign, and span 0.25 eV (9% of ωB97M-V's).", "of_which_eV": {"zero-point": -0.09, "spin–orbit": 0.02}, "dissociation_energy_of_HfMeCl⁻_into_these_in_ωB97M-V_eV": 3.54}, {"dissociative attachment": "e⁻ + HfMeCl → HfCl + CH3⁻", "eV": {"ωB97M-V": 3.02, "PBE0-D3(BJ)": 3.19, "r²SCAN-D4": 3.22, "B2GP-PLYP-D3(BJ)": 3.11, "CCSD(T)": 2.94}, "agreement": "They agree on its sign, and span 0.28 eV (9% of ωB97M-V's).", "of_which_eV": {"zero-point": -0.12, "spin–orbit": -0.13}, "dissociation_energy_of_HfMeCl⁻_into_these_in_ωB97M-V_eV": 3.82}, {"ion pair": "e⁻ + HfMeCl → HfCl⁺ + CH3⁻ + e⁻", "eV": {"ωB97M-V": 10.0, "PBE0-D3(BJ)": 10.11, "r²SCAN-D4": 10.05, "B2GP-PLYP-D3(BJ)": 10.08, "CCSD(T)": 10.01}, "agreement": "They agree on its sign, and span 0.11 eV (1% of ωB97M-V's).", "of_which_eV": {"zero-point": -0.11, "spin–orbit": -0.02}}]}, {"parts": [{"species": "HfMe", "name": "methylhafnium", "spins": {"HfMe": "doublet", "HfMe⁺": "singlet", "HfMe⁻": "triplet"}, "in_ωB97M-V_eV": {"adiabatic ionisation energy": 6.37, "adiabatic electron affinity": -0.02}}, {"species": "Cl", "name": "chlorine atom", "spins": {"Cl": "doublet", "Cl⁺": "triplet", "Cl⁻": "singlet"}, "in_ωB97M-V_eV": {"adiabatic ionisation energy": 12.99, "adiabatic electron affinity": 3.59}}], "thresholds": [{"bond dissociation energy at 0 K": "HfMeCl → HfMe + Cl", "eV": {"ωB97M-V": 5.18, "PBE0-D3(BJ)": 5.2, "r²SCAN-D4": 5.32, "B2GP-PLYP-D3(BJ)": 5.21, "CCSD(T)": 5.13}, "agreement": "They agree on its sign, and span 0.19 eV (4% of ωB97M-V's).", "of_which_eV": {"zero-point": -0.05, "spin–orbit": -0.17}}, {"dissociative ionisation": "e⁻ + HfMeCl → HfMe⁺ + Cl + 2 e⁻", "eV": {"ωB97M-V": 11.55, "PBE0-D3(BJ)": 11.54, "r²SCAN-D4": 11.62, "B2GP-PLYP-D3(BJ)": 11.59, "CCSD(T)": 11.6}, "agreement": "They agree on its sign, and span 0.08 eV (1% of ωB97M-V's).", "of_which_eV": {"zero-point": -0.02, "spin–orbit": -0.07}, "dissociation_energy_of_HfMeCl⁺_into_these_in_ωB97M-V_eV": 4.56}, {"dissociative ionisation": "e⁻ + HfMeCl → HfMe + Cl⁺ + 2 e⁻", "eV": {"ωB97M-V": 18.16, "PBE0-D3(BJ)": 18.17, "r²SCAN-D4": 18.34, "B2GP-PLYP-D3(BJ)": 18.1, "CCSD(T)": 18.03}, "agreement": "They agree on its sign, and span 0.31 eV (2% of ωB97M-V's).", "of_which_eV": {"zero-point": -0.05, "spin–orbit": -0.14}, "dissociation_energy_of_HfMeCl⁺_into_these_in_ωB97M-V_eV": 11.17}, {"dissociative attachment": "e⁻ + HfMeCl → HfMe⁻ + Cl", "eV": {"ωB97M-V": 5.2, "PBE0-D3(BJ)": 4.99, "r²SCAN-D4": 5.02, "B2GP-PLYP-D3(BJ)": 5.18, "CCSD(T)": 5.02}, "agreement": "They agree on its sign, and span 0.21 eV (4% of ωB97M-V's).", "of_which_eV": {"zero-point": -0.06, "spin–orbit": -0.11}, "dissociation_energy_of_HfMeCl⁻_into_these_in_ωB97M-V_eV": 6.0}, {"dissociative attachment": "e⁻ + HfMeCl → HfMe + Cl⁻", "eV": {"ωB97M-V": 1.59, "PBE0-D3(BJ)": 1.68, "r²SCAN-D4": 1.75, "B2GP-PLYP-D3(BJ)": 1.7, "CCSD(T)": 1.61}, "agreement": "They agree on its sign, and span 0.16 eV (10% of ωB97M-V's).", "of_which_eV": {"zero-point": -0.05, "spin–orbit": -0.13}, "dissociation_energy_of_HfMeCl⁻_into_these_in_ωB97M-V_eV": 2.39}, {"ion pair": "e⁻ + HfMeCl → HfMe⁺ + Cl⁻ + e⁻", "eV": {"ωB97M-V": 7.96, "PBE0-D3(BJ)": 8.02, "r²SCAN-D4": 8.05, "B2GP-PLYP-D3(BJ)": 8.08, "CCSD(T)": 8.08}, "agreement": "They agree on its sign, and span 0.12 eV (2% of ωB97M-V's).", "of_which_eV": {"zero-point": -0.02, "spin–orbit": -0.03}}]}], "notes": ["In ωB97M-V the lowest dissociative ionisation here is e⁻ + HfMeCl → HfCl⁺ + CH3 + 2 e⁻, at 10.06 eV. It's the lowest in the other methods too.", "In ωB97M-V the lowest dissociative attachment here is e⁻ + HfMeCl → HfMe + Cl⁻, at 1.59 eV. It's the lowest in the other methods too."]}, "structures": [{"species": "HfMeCl", "spin": "singlet", "⟨S²⟩_in_ωB97M-V": 0.07, "spins_relaxed": ["singlet", "triplet"], "electronic_energies_of_other_low_spins_over_this_one_eV": {"triplet": {"ωB97M-V": 0.53, "PBE0-D3(BJ)": 0.29, "r²SCAN-D4": 0.22, "B2GP-PLYP-D3(BJ)": 0.42}}, "starts_relaxed": {"by the learned potential": 50, "by DFT": 10}, "in_ωB97X-D3(BJ)": {"parts": [{"part": "Hf", "count": 1, "Hirshfeld_charge_e": 0.43, "Hirshfeld_spin": 0.0}, {"part": "Me", "count": 1, "distances_Å": {"Hf–C": 2.16}, "Hirshfeld_charge_e": -0.2, "Hirshfeld_spin": 0.0}, {"part": "Cl", "count": 1, "distances_Å": {"Hf–Cl": 2.331}, "Hirshfeld_charge_e": -0.23, "Hirshfeld_spin": 0.0}], "angles_degrees": {"C–Hf–Cl": [133]}, "zero_point_energy_eV": 0.924, "harmonic_wavenumbers_cm⁻¹": "74 109 298 313 378 573 1182 1409 1425 2957 3022 3159", "atoms_Å": "Hf 0.000 0.000 0.000; C 1.491 0.002 1.563; H 1.602 0.779 2.319; H 2.450 -0.096 1.022; H 1.314 -0.960 2.080; Cl -1.690 1.490 -0.600"}}, {"species": "HfMeCl⁺", "spin": "doublet", "⟨S²⟩_in_ωB97M-V": 0.75, "starts_relaxed": {"by the learned potential": 20, "by DFT": 6}, "in_ωB97X-D3(BJ)": {"parts": [{"part": "Hf", "count": 1, "Hirshfeld_charge_e": 1.06, "Hirshfeld_spin": 0.96}, {"part": "Me", "count": 1, "distances_Å": {"Hf–C": 2.117}, "Hirshfeld_charge_e": -0.02, "Hirshfeld_spin": 0.03}, {"part": "Cl", "count": 1, "distances_Å": {"Hf–Cl": 2.243}, "Hirshfeld_charge_e": -0.04, "Hirshfeld_spin": 0.01}], "angles_degrees": {"C–Hf–Cl": [104]}, "zero_point_energy_eV": 0.947, "harmonic_wavenumbers_cm⁻¹": "40i 130 415 439 485 570 1217 1386 1400 3012 3101 3125", "atoms_Å": "Hf 0.000 0.000 0.000; C 1.711 0.356 1.194; H 1.510 1.103 1.971; H 2.544 0.718 0.579; H 2.017 -0.583 1.681; Cl -0.538 2.015 -0.824"}}, {"species": "HfMeCl⁻", "spin": "doublet", "⟨S²⟩_in_ωB97M-V": 0.76, "spins_relaxed": ["doublet", "quartet"], "starts_relaxed": {"by the learned potential": 40, "by DFT": 8}, "in_ωB97X-D3(BJ)": {"parts": [{"part": "Hf", "count": 1, "Hirshfeld_charge_e": -0.19, "Hirshfeld_spin": 0.97}, {"part": "Me", "count": 1, "distances_Å": {"Hf–C": 2.251}, "Hirshfeld_charge_e": -0.41, "Hirshfeld_spin": 0.02}, {"part": "Cl", "count": 1, "distances_Å": {"Hf–Cl": 2.441}, "Hirshfeld_charge_e": -0.4, "Hirshfeld_spin": 0.01}], "angles_degrees": {"C–Hf–Cl": [152]}, "zero_point_energy_eV": 0.894, "harmonic_wavenumbers_cm⁻¹": "43 54 261 279 303 475 1112 1420 1426 2948 3011 3094", "atoms_Å": "Hf 0.000 0.000 0.000; C 1.586 -0.217 1.582; H 1.649 0.500 2.407; H 2.555 -0.222 1.051; H 1.449 -1.227 2.010; Cl -1.911 1.146 -0.997"}}], "notes_on_the_results": {"doubts": ["In the reference determinant of CCSD(T), HfMeCl is a mixture of spins (⟨S²⟩ is 0.49, against 0.00 for a pure singlet), which makes CCSD(T) less sure.", "In the reference determinant of B2GP-PLYP-D3(BJ), HfCl is a mixture of spins (⟨S²⟩ is 0.90, against 0.75 for a pure doublet), which makes B2GP-PLYP-D3(BJ) less sure.", "In ωB97M-V, HfCl⁺ is a mixture of spins (⟨S²⟩ is 0.39, against 0.00 for a pure singlet), and no energy is corrected for that.", "In ωB97M-V, HfMe⁺ is a mixture of spins (⟨S²⟩ is 0.33, against 0.00 for a pure singlet), and no energy is corrected for that.", "In ωB97M-V, HfMeCl at the anion's structure is a mixture of spins (⟨S²⟩ is 0.19, against 0.00 for a pure singlet), and no energy is corrected for that."]}, "run_times": ["search over shapes, conformers and spins, with the learned potential OrbMol-v2 (6 atoms): 22 s on 4 vCPUs (AMD EPYC).", "ωB97X-D3(BJ) relaxations of a neutral species, with its vibrations, and its single points in four functionals and with spin–orbit coupling, and its ions at that structure, its Hartree–Fock orbitals and its dipole in small fields, in PySCF, 5 runs (1 to 6 atoms): 20 to 868 s each on 4 vCPUs (AMD EPYC).", "CCSD(T) in a quadruple-zeta basis, in PySCF, 3 runs (6 atoms): 186 to 641 s each on 8 vCPUs (AMD EPYC, Intel Xeon).", "search over the ions' shapes, conformers and spins, with the learned potential OrbMol-v2, 3 runs (4 to 6 atoms): 20 to 32 s each on 4 vCPUs (AMD EPYC).", "ωB97X-D3(BJ) relaxations of a cation, with its vibrations, and its single points in four functionals and with spin–orbit coupling, in PySCF, 5 runs (1 to 6 atoms): 14 to 367 s each on 4 vCPUs (AMD EPYC, Intel Xeon).", "ωB97X-D3(BJ) relaxations of an anion, with its vibrations, and its single points in four functionals and with spin–orbit coupling, in PySCF, 5 runs (1 to 6 atoms): 13 to 699 s each on 4 vCPUs (AMD EPYC).", "CCSD(T) in a quadruple-zeta basis, in PySCF, 12 runs (1 to 5 atoms): 6 to 417 s each on 4 vCPUs (AMD EPYC, Intel Xeon).", "a repeat of two charges' ωB97M-V single points, for the orbital between them, in PySCF, 3 runs (6 atoms): 95 to 112 s each on 4 vCPUs (AMD EPYC)."]}